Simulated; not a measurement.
{"formula": "Ag2HgGeTe3S", "space_group": "Cm", "property": "surface energy and band edges", "of": {"face": "(1 1 0)", "terminations": ["half a plane of Te, with Hg at 1.22 Å beneath it as cut", "half a plane of Te, with Ag at 0.76 Å beneath it as cut"]}, "method": {"name": "r²SCAN+rVV10 on a slab, with HSE06 for the band edges that are marked so", "program": "dft", "known_error": "In our tests on ten faces, ionisation energies were on average 0.4 eV off in HSE06 and 0.8 in r²SCAN, and up to 1.1 and 1.7 too low (MgO), and seven faces' affinities 0.3 and 0.4 eV off on average, and up to 0.9 and 1.2; the surface energy is untested."}, "notes": ["The band edges given are the crystal's own.", "The surface stress is rough: in our test on one face of a metal, it went from 0.8 to 1.9 N/m with the mesh and the thickness.", "The cut leaves half of one plane on each side, and a face that ends in a whole plane can have very different values.", "The cut breaks 4.8 Ag–Te (2.73 to 2.84 Å), 2.4 Hg–S (3.01 Å), 1.2 Ge–Te (2.61 Å) and 1.2 Hg–Te (2.80 Å) bonds per nm², for the two new faces together.", "The slab's two sides differ, so its energy and stress are their means, and any pair of numbers is in the order of the terminations.", "The slab is bare and stoichiometric. A learned potential (PET-OMat) chose its cut and starting positions, from which r²SCAN+rVV10 relaxed it, with its middle held. A reconstruction may have been missed.", "The values leave out spin–orbit coupling.", "The remaining notes are on the crystal's structure and ground state.", "r²SCAN+rVV10 puts Cu's and Ag's filled d levels too high, so such a compound's gap is typically 0.6 to 1.1 eV too narrow, and can close."], "caution": "Some of these results are doubtful; see the notes after them.", "values": {"mean_surface_energy_J_per_m2": 0.47, "ionisation_energy_eV": [5.08, 5.5], "electron_affinity_eV": [4.73, 5.15], "ionisation_energy_hse06_eV": [5.36, 5.76], "electron_affinity_hse06_eV": [4.61, 5.01], "work_function_eV": [5.09, 5.51], "mean_tensile_surface_stress_averaged_over_directions_N_per_m": 0.1, "outer_atoms_move_out_from_slab_middle_A": [{"Te": -0.17}, {"Te": 0.16}]}, "structure": {"cell": {"a": 8.753, "b": 8.765, "c": 7.413, "beta": 125.43}, "sites": [["Ag", "4b", 0, 0.217, 0], ["Hg", "2a", 0.4256, 0, 0.5103], ["Ge", "2a", 0.9636, 0, 0.5453], ["Te", "2a", 0.3332, 0, 0.8138], ["Te", "4b", 0.3771, 0.2689, 0.2792], ["S", "2a", 0.8436, 0, 0.7389]], "relaxed_in": "r²SCAN+rVV10", "starting_structure": "a calculated one from the Open Quantum Materials Database", "slab": {"atoms": 64, "thickness_A": 22.1, "surface_cell": {"a": 6.19, "b": 13.53, "gamma": 89.5}}}, "ground_state": {"method": "r²SCAN+rVV10", "program": "dft", "energy_above_hull_meV_per_atom": 37, "magnetic_order": "none"}, "notes_on_the_results": {"notes": ["Relaxing moves Ag atoms by up to 1.2 Å, so the values are of a face that has rearranged, and may no longer end as it was cut.", "The slab has next to no gap, because its faces have states of their own or charge passes between them. Moments or a larger reconstruction could open a gap and lower the energy.", "HSE06 was run on a mesh that is coarse for a slab with no gap, so its band edges are less sure.", "Another cut of this face gives 0.37 J/m², as the mean of its two sides."]}, "run_times": {"this_property": ["The learned potential PET-OMat, first guess at the structure, which DFT may not use (8 atoms): 13 s on 4 vCPUs (Intel Xeon).", "The learned potential PET-OMat, screening and relaxations of candidate slabs, 4 runs (at most 128 atoms): from 46 s (1 face) to 5.1 min (13 faces) on 16 vCPUs, summing to 8.1 min.", "r²SCAN+rVV10 single point, 29 runs: from 23 s (24 atoms, 9 k-points, cell with vacuum) to 5.9 min (64 atoms, 40 k-points, cell with vacuum) on 16 vCPUs (AMD EPYC), summing to 54 min.", "r²SCAN+rVV10 single point, 3 runs (8 atoms): from 22 s (128 k-points) to 28 s (140 k-points) on 4 vCPUs (AMD EPYC), summing to 76 s.", "r²SCAN+rVV10 relaxation in a fixed cell, 10 runs (cell with vacuum): from 50 s (24 atoms, 9 k-points, 7 steps) to 7.3 min (64 atoms, 18 k-points, 9 steps) on 16 vCPUs (AMD EPYC), summing to 28 min.", "r²SCAN+rVV10 single point with band energies, 4 runs (cell with vacuum): from 68 s (32 atoms, 20 k-points, bands at 20 k-points) to 6.9 min (64 atoms, 36 k-points, bands at 17 k-points) on 16 vCPUs (AMD EPYC), summing to 14 min.", "r²SCAN+rVV10 single point with band energies (8 atoms, 75 k-points, bands at 1 k-point): 18 s on 4 vCPUs (AMD EPYC).", "HSE06 single point with band energies (8 atoms, 75 k-points, bands at 3 k-points): 40 s on 16 vCPUs (AMD EPYC).", "HSE06 single point, 3 runs: from 1.7 min (8 atoms, 75 k-points) to 15 min (24 atoms, 9 k-points, cell with vacuum) on 16 vCPUs (AMD EPYC), summing to 28 min.", "HSE06 single point, 2 runs (48 atoms, cell with vacuum): 48 min (6 k-points) and 71 min (8 k-points) on 32 vCPUs (AMD EPYC).", "Together these used 98 vCPU-hours.", "These runs were for 6 cuts of its faces together."]}}